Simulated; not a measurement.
{"formula": "Na5Al3F14", "space_group": "P4/mnc", "property": "a structure, formation energy and energy above competing phases from up to four learned potentials", "method": {"name": "a look by learned potentials, starting from the crystal as relaxed in r²SCAN", "program": "UPET 0.3.1; MACE 0.3.16; ASE 3.30", "run_in": "the learned potential PET-MAD", "as_run": ["Learned potentials relaxed the crystal again, with its symmetry kept, so the structure and all values here come from their relaxations and not from DFT's. They give no moments and no gap. This is PET-MAD's structure."], "in_general": "Up to four learned potentials, and not DFT, relax the crystal, its elements and its likeliest competing phases: PET-MAD 1.6 and PET-OMATPES, which learned r²SCAN, and PET-OMat and MACE-MPA-0, which learned PBE. The first that suits it gives the values. None has dispersion or tells magnetic orders apart. For nine in ten dense, nonmagnetic crystals, volume was within 1% of r²SCAN's, and energy above competing phases within 25 meV per atom. ASE relaxes each structure, and our own scripts compare their energies. A gas is taken as a solid, with a fixed correction to r²SCAN's gas in the potentials that learned that functional."}, "notes": ["potential | learned from | space group | volume (Å³ per atom) | formation energy (eV per atom) | height above the lowest mixture (meV per atom)", "Fixed settings of the potentials' relaxations of a crystal and its competing phases, unless a run says otherwise: BFGS moves the atoms and the cell together, in steps of up to 0.15 Å, until the forces are under 0.003 eV/Å or ten energies in a row lie within 0.04 meV per atom. It stops after 300 steps, or fewer in a cell of over 20 atoms, and has then settled only if its energy moved by under 2 meV per atom in the last fifth of those steps."], "values": {"volume_in_a_learned_potential_at_its_own_relaxed_structure_in_Å³_per_atom": 11.4, "formation_energy_in_a_learned_potential_at_its_own_relaxed_structures_in_eV_per_atom": -3.534, "energy_above_competing_phases_in_a_learned_potential_at_its_own_relaxed_structures_in_meV_per_atom": -6}, "structure": {"cell": {"a": 6.952, "c": 10.375}, "sites": [["Na", "2a", 0, 0, 0], ["Na", "8g", 0.2199, 0.7199, 0.25], ["Al", "2b", 0, 0, 0.5], ["Al", "4c", 0, 0.5, 0], ["F", "4e", 0, 0, 0.3272], ["F", "8h", 0.2522, 0.5735, 0], ["F", "16i", 0.0413, 0.3197, 0.1207]], "relaxed_in": "r²SCAN", "starting_structure": "a measured one from the Crystallography Open Database"}, "notes_on_the_results": {"notes": ["Learned potentials relaxed the crystal again, with its symmetry kept, so the structure and all values here come from their relaxations and not from DFT's. They give no moments and no gap. This is PET-MAD's structure.", "Relaxed Na₅Al₃F₁₄: space group P4/mnc, 44 atoms in the primitive cell, 11.40 Å³ per atom, 3.06 g/cm³", "{\"group\": \"P4/mnc\", \"cell\": {\"a\": 6.953, \"c\": 10.376}, \"sites\": [[\"Na\", \"2a\", 0, 0, 0], [\"Na\", \"8g\", 0.2194, 0.7194, 0.25], [\"Al\", \"2b\", 0, 0, 0.5], [\"Al\", \"4c\", 0, 0.5, 0], [\"F\", \"4e\", 0, 0, 0.3268], [\"F\", \"8h\", 0.2523, 0.574, 0], [\"F\", \"16i\", 0.0418, 0.3197, 0.1208]]}", "Neighbours: Na1 has 8 F at 2.57 Å [distorted NaF₈ cube]. Na2 has 8 F (4 at 2.25 to 2.27 and 4 at 2.60 to 2.79 Å) [2 more F at 3.32 Å]. Al1 and Al2 have 6 F at 1.80 to 1.83 Å [AlF₆ octahedron]. F1 has 1 Al at 1.80 Å and 4 Na at 2.60 Å. F2 has 2 Al at 1.80 and 1.83 Å (147° apart) and 2 Na at 2.79 Å. F3 has 1 Al at 1.80 Å and 3 Na (1 at 2.25, 1 at 2.27 and 1 at 2.57 Å). The shortest Na–Al distance is 3.37 Å, Al–Al 3.48 Å and Na–Na 3.50 Å.", "PET-MAD | r²SCAN | P4/mnc | 11.40 | −3.534 | −6", "PET-OMATPES | r²SCAN | P4/mnc | 11.27 | −3.537 | −2", "PET-OMat | PBE | P4/mnc | 12.15 | −3.231 | −1", "MACE-MPA-0 | PBE | P4/mnc | 12.27 | −3.231 | −8", "Each potential's energies are on its own scale. It relaxed the elements too, and the listed phases that were likeliest to compete: 10 compounds of other formulas. In PET-MAD the energy above these competing phases is −6 meV per atom, which is the height above the mixture.", "In PET-MAD and PET-OMat, the lowest mixture is 55% NaAlF₄ (from the Materials Project, space group Cmcm) and 45% Na₃AlF₆ (from the Materials Project, space group P2_1/c), by atoms. In PET-OMATPES, it is 76% Na₃AlF₆ (from the Materials Project, space group P2_1/c) and 24% AlF₃ (from the Materials Project, space group R-3c), by atoms. In MACE-MPA-0, it is 76% Na₃AlF₆ (from the Materials Project, space group P2_1/c) and 24% AlF₃ (from the Materials Project, space group P6/mmm, relaxed from Cmcm), by atoms.", "Relaxing the crystal took 8 steps in PET-MAD, 12 steps in PET-OMATPES (from PET-MAD's result), 21 steps in PET-OMat and 21 steps in MACE-MPA-0."]}, "run_times": {"this_calculation": ["The learned potentials MACE-MPA-0, PET-MAD, PET-OMat and PET-OMATPES, relaxation in each, 16 runs: from 16 s (1 atom) to 58 s (44 atoms) on 4 vCPUs, summing to 9.3 min."]}}